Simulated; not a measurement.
{"subject": "A step of wet etching: the Si–O bond of SiF–O at a corner of the cage Si₄O₆, whose other corners bear H, attacked in water by F⁻, with 3 further water molecules", "context": "The cluster is a free molecule that stands for one site of SiO₂, with no lattice to hold it. The etchant is met in ammonium fluoride and buffered HF. Clusters and etchants are crossed systematically, so this needn't be a workable etch, and one step's rate isn't a film's etch rate.", "cluster_smiles": "F[Si:1]12O[SiH]3O[SiH](O[SiH](O3)[O:2]1)O2", "etchant_smiles": "[F-:3]", "numbered_atoms": "1 is the centre, 2 leaves it, and 3 or an atom like it attacks. Protons on N, O, S and halogens are free to move, so the names are of the starting forms.", "total_charge": -1, "method": {"search": "A learned potential (OrbMol-v2), with a correction for the solvent that we fitted to DFT, searched at random for the complexes, intermediates and saddles, with protons passing directly or by way of the other molecules. It kept only paths on which the named etchant breaks the named bond, though a water may bind the centre too, and which leave the cluster's other bonds whole. So an attack by another of the molecules, on another bond or on a capping group may be faster. Most of that search ran on a quicker network that we taught to copy the potential, which then refined the lowest. All structures are closed shells, so no path by way of radicals, or of the solid's own electrons and holes, was searched.", "structures_and_vibrations": "B3LYP-D4 in PySCF, in a C-PCM continuum of water with SMD's radii (but at least 2 Å for metals), then converged the lowest candidates, followed each saddle downhill to both its ends by relaxations in short steps, and gave the vibrations, by differences of its forces. Its basis is def2-SVP on H to F, and def2-TZVP on heavier atoms without the main groups' f functions, with diffuse functions on N, chalcogens and halogens. Every structure, vibration and energy here is from DFT or beyond. ", "energies": "Final energies are single points by PySCF, in the def2-TZVPD basis with density fitting, in SMD's continuum of water at 25 °C, with SMD18's radii for Br and I and at least 2 Å for each metal. Elements past Kr have def2's scalar-relativistic core potentials, and there is no other relativity, no spin–orbit coupling and no counterpoise correction. The second continuum is C-PCM, with 1.2 times the van der Waals radii (1.32 Å for H, and at least 2.4 Å for metals) and no surface tensions. The values in a vacuum are on the same structures. There most ions with two or more negative charges don't bind their last electrons, which only the basis holds in. CCSD(T) is a composite estimate of its basis limit in a vacuum, with ωB97M-V's solvation energy added: Hartree–Fock in quadruple zeta, MP2's correlation extrapolated from triple and quadruple zeta (both by PySCF), and Psi4's DLPNO-CCSD(T) less its local MP2 in triple zeta, with its normal cut-offs, but for a tight one on pairs and looser ones on triples. The bases are jun-cc-pV(n+d)Z for H, B to F and Al to Cl, cc-pwCVnZ for the d block, and aug-cc-pwCVnZ less its highest diffuse shell for the heavier p block, with core potentials from Cu on. The d block's outer cores and the heavier p block's d shells are correlated, and other cores are frozen. On 14 small reactions of ours, the local approximation was 0.014 eV (0.6% of their mean size) from canonical CCSD(T) on average, and at most 0.04 eV (3%), and bound every complex a little too weakly.", "charges_and_bond_orders": "Charges, Wiberg's bond orders (both in intrinsic atomic orbitals) and frontier levels are ωB97M-V's in SMD. Atoms are numbered by their lines in that point's own structure, and angles are in degrees.", "free_energies": "A free energy adds to each method's energy the zero-point and thermal terms of a rigid rotor and harmonic oscillator, with Grimme's free-rotor entropy for soft modes, at 1 mol/L. Each state is the lowest arrangement that was found for it, with no symmetry number or entropy of conformers, so values are for one bond. Changes of conformer and of hydrogen bonds, the moves of protons away from an intermediate's centre or within the reactants' and products' complexes, and a metal's uptake of water are all taken to be fast.", "barriers_and_rates": "The barrier is the largest rise in free energy along the path, from the separate reactants, their complex, or any intermediate that is reached before that rise's top. B3LYP-D4, with estimated thermal terms, judges which minima off the path are so reached. But where such a minimum seemed deep enough to raise the barrier, and its way in lay within about 30 kJ/mol of that top, ωB97M-V at 25 °C settles it for all methods. Every method's barrier is along the path that is lowest by ωB97M-V, which needn't be its own lowest. Rates are Eyring's, with no tunnelling or recrossing. The continuum is that of pure water at 25 °C at every temperature, which is a rough stand-in for a hot or concentrated bath, and its own entropy is counted in the energy. Bringing molecules together costs a gas's entropy here, so a barrier from the separate reactants probably grows too fast with temperature, by roughly 15 kJ/mol in 100 K, and these rates give no reliable activation energy."}, "known_errors": "These calculations missed their check against measurements, in every method. On 31 measured rates of molecules in water, ωB97M-V's barriers are 13 kJ/mol (17%) off on average, which is over a hundredfold in rate. It orders 49 of 53 clearly different pairs of molecules' rates rightly, but its differences are about as far off as the measured ones are large. Against 19 etch rates of Si, Ge and their compounds, each taken as one site's barrier, it's 27 kJ/mol (30%) off, and orders only 16 of 21 clear pairs rightly, so it doesn't predict selectivities. Its 22 activation energies are 30 kJ/mol (51%) too low on average. No molecule tested an oxidation, fluoride's attack on Si, or any bond of Si or Ge but Si–O, and nothing tested HfO₂, ZrO₂, a low-k film or any III–V compound but AlN. For Si–O bonds, ωB97M-V's barriers are 13 kJ/mol (19%) too high on average for four methylsiloxanes with H₃O⁺ and OH⁻, but 30 (30%) too low against six etch rates of silica. In our own tests, three new searches in place of the one, with an earlier and less thorough way of following them up, moved 102 barriers by 4 kJ/mol (6%) on average, 13 of them by over 10, and by at most 26. Converging and vibrating the structures again in a triple-zeta basis on every atom moved 21 smaller cases' barriers by 1.2 kJ/mol (1.4%) on average, and by at most 4. The forces leave out the grid's response. Adding it, on a finer grid, moved 34 structures' free energies by 0.3 kJ/mol on average (0.4% of a typical barrier), and by at most 3.", "separate_reactants": {"about": "The zero of every level is the cluster alone at 1 mol/L, and the etchant together with its waters at 1 mol/L, each in the continuum.", "cluster": {"centre": "Si2", "centre's_charge": 2.02, "centre's_neighbours": [{"atoms": "Si2–O10", "group": "O(Si), which leaves", "length_ang": 1.638, "bond_order": 0.71, "charge": -1.01, "hydrogen_bonds_accepted": 0}, {"atoms": "Si2–F1", "group": "F", "length_ang": 1.573, "bond_order": 0.69, "charge": -0.54, "hydrogen_bonds_accepted": 0, "angle_from_the_leaving_atom": 112}, {"atoms": "Si2–O3", "group": "O(Si)", "length_ang": 1.638, "bond_order": 0.71, "charge": -1.01, "hydrogen_bonds_accepted": 0, "angle_from_the_leaving_atom": 107}, {"atoms": "Si2–O11", "group": "O(Si)", "length_ang": 1.638, "bond_order": 0.71, "charge": -1.01, "hydrogen_bonds_accepted": 0, "angle_from_the_leaving_atom": 107}], "highest_filled_eV": -12.175, "lowest_empty_eV": 0.788}, "etchant_with_its_waters": {"molecules": "F⁻ + 3 H₂O", "highest_filled_eV": -11.043, "imaginary_modes_counted_as_real_per_cm": ["44i"]}}, "mechanism": "associative: the centre takes a new group, and the bond breaks afterwards", "lowest_path_found": [{"point": "saddle 1", "what": "Between the two ends of its descents, Si2–F12 forms.", "unstable_mode_per_cm": "46i", "that_mode_mostly_changes": ["Si2–F12"], "free_energy_at_25_C_kJ_per_mol": {"ωB97M-V": 36.1, "PBE0-D3(BJ)": 39.7, "r²SCAN-D4": 32.8, "LC-ωPBE-D3(BJ)": 40.0, "ωB97M-V in C-PCM": 40.1}, "energy_without_thermal_terms_by_ωB97M-V_kJ_per_mol": -26.4, "centre": "Si2", "centre's_charge": 1.99, "centre's_neighbours": [{"atoms": "Si2–O10", "group": "O(Si), which leaves", "length_ang": 1.639, "bond_order": 0.71, "charge": -1.0, "hydrogen_bonds_accepted": 0}, {"atoms": "Si2–F1", "group": "F", "length_ang": 1.572, "bond_order": 0.69, "charge": -0.54, "hydrogen_bonds_accepted": 0, "angle_from_the_leaving_atom": 115}, {"atoms": "Si2–O3", "group": "O(Si)", "length_ang": 1.639, "bond_order": 0.71, "charge": -1.0, "hydrogen_bonds_accepted": 0, "angle_from_the_leaving_atom": 108}, {"atoms": "Si2–O11", "group": "O(Si)", "length_ang": 1.652, "bond_order": 0.7, "charge": -1.01, "hydrogen_bonds_accepted": 0, "angle_from_the_leaving_atom": 104}, {"atoms": "Si2–F12", "group": "F", "length_ang": 2.913, "bond_order": 0.06, "charge": -0.68, "hydrogen_bonds_accepted": 3, "angle_from_the_leaving_atom": 76}]}, {"point": "intermediate 1", "what": "an adduct", "molecules": "Si₄H₃O₆F₂⁻ + 3 H₂O", "free_energy_at_25_C_kJ_per_mol": {"ωB97M-V": -17.1, "PBE0-D3(BJ)": -12.7, "r²SCAN-D4": -18.7, "LC-ωPBE-D3(BJ)": -11.5, "ωB97M-V in C-PCM": -18.5}, "energy_without_thermal_terms_by_ωB97M-V_kJ_per_mol": -89.4, "centre": "Si2", "centre's_charge": 1.96, "centre's_neighbours": [{"atoms": "Si2–O10", "group": "O(Si), which leaves", "length_ang": 1.802, "bond_order": 0.51, "charge": -1.02, "hydrogen_bonds_accepted": 1}, {"atoms": "Si2–F1", "group": "F", "length_ang": 1.686, "bond_order": 0.53, "charge": -0.64, "hydrogen_bonds_accepted": 0, "angle_from_the_leaving_atom": 173}, {"atoms": "Si2–O3", "group": "O(Si)", "length_ang": 1.691, "bond_order": 0.64, "charge": -1.02, "hydrogen_bonds_accepted": 0, "angle_from_the_leaving_atom": 92}, {"atoms": "Si2–O11", "group": "O(Si)", "length_ang": 1.698, "bond_order": 0.62, "charge": -1.01, "hydrogen_bonds_accepted": 1, "angle_from_the_leaving_atom": 92}, {"atoms": "Si2–F12", "group": "F", "length_ang": 1.638, "bond_order": 0.61, "charge": -0.59, "hydrogen_bonds_accepted": 0, "angle_from_the_leaving_atom": 86}]}, {"point": "saddle 2", "what": "Between the two ends of its descents, Si2–O10 breaks.", "unstable_mode_per_cm": "179i", "that_mode_mostly_changes": ["Si2–O10"], "free_energy_at_25_C_kJ_per_mol": {"ωB97M-V": -1.3, "PBE0-D3(BJ)": 2.3, "r²SCAN-D4": -7.8, "LC-ωPBE-D3(BJ)": 8.0, "ωB97M-V in C-PCM": -3.9}, "energy_without_thermal_terms_by_ωB97M-V_kJ_per_mol": -68.0, "centre": "Si2", "centre's_charge": 2.0, "centre's_neighbours": [{"atoms": "Si2–O10", "group": "O(Si), which leaves", "length_ang": 2.358, "bond_order": 0.2, "charge": -1.02, "hydrogen_bonds_accepted": 2}, {"atoms": "Si2–F1", "group": "F", "length_ang": 1.631, "bond_order": 0.59, "charge": -0.6, "hydrogen_bonds_accepted": 0, "angle_from_the_leaving_atom": 172}, {"atoms": "Si2–O3", "group": "O(Si)", "length_ang": 1.638, "bond_order": 0.71, "charge": -1.01, "hydrogen_bonds_accepted": 0, "angle_from_the_leaving_atom": 84}, {"atoms": "Si2–O11", "group": "O(Si)", "length_ang": 1.638, "bond_order": 0.71, "charge": -1.01, "hydrogen_bonds_accepted": 0, "angle_from_the_leaving_atom": 84}, {"atoms": "Si2–F12", "group": "F", "length_ang": 1.597, "bond_order": 0.66, "charge": -0.56, "hydrogen_bonds_accepted": 0, "angle_from_the_leaving_atom": 77}]}, {"point": "the products' complex", "molecules": "Si₄H₅O₇F₂⁻ + 2 H₂O", "free_energy_at_25_C_kJ_per_mol": {"ωB97M-V": -78.6, "PBE0-D3(BJ)": -76.8, "r²SCAN-D4": -88.0, "LC-ωPBE-D3(BJ)": -71.6, "ωB97M-V in C-PCM": -82.6}, "energy_without_thermal_terms_by_ωB97M-V_kJ_per_mol": -155.6, "centre": "Si2", "centre's_charge": 1.95, "centre's_neighbours": [{"atoms": "Si2–O10", "group": "OH(Si), which leaves", "length_ang": 4.636, "bond_order": 0, "charge": -0.94, "hydrogen_bonds_accepted": 0}, {"atoms": "Si2–F1", "group": "F", "length_ang": 1.639, "bond_order": 0.59, "charge": -0.6, "hydrogen_bonds_accepted": 0}, {"atoms": "Si2–O3", "group": "O(Si)", "length_ang": 1.677, "bond_order": 0.65, "charge": -1.02, "hydrogen_bonds_accepted": 0}, {"atoms": "Si2–O11", "group": "O(Si)", "length_ang": 1.763, "bond_order": 0.55, "charge": -1.03, "hydrogen_bonds_accepted": 0}, {"atoms": "Si2–F12", "group": "F", "length_ang": 1.727, "bond_order": 0.48, "charge": -0.62, "hydrogen_bonds_accepted": 1}, {"atoms": "Si2–O15", "group": "OH", "length_ang": 1.681, "bond_order": 0.68, "charge": -0.88, "hydrogen_bonds_accepted": 1}]}], "barrier": {"at_25_C_kJ_per_mol": {"ωB97M-V": 36.1, "PBE0-D3(BJ)": 39.7, "r²SCAN-D4": 32.8, "LC-ωPBE-D3(BJ)": 40.0, "ωB97M-V in C-PCM": 40.1}, "range_over_the_methods_kJ_per_mol": 7.3, "that_range_as_percent_of_ωB97M-V's_barrier": 20, "by_ωB97M-V_it_runs": "from the separate reactants to saddle 1", "its_parts_by_ωB97M-V_kJ_per_mol": {"energy_in_a_vacuum": -37.6, "the_continuum": 11.3, "zero_point_energy": 6.8, "thermal_enthalpy": 0.2, "minus_T_times_entropy": 55.5}, "the_same_rise_by_the_structures'_B3LYP-D4_kJ_per_mol": 31.6}, "rates": [{"celsius": 25, "barrier_by_ωB97M-V_kJ_per_mol": 36.1, "log10_of_the_rate_per_second_with_1_mol_per_L_of_etchant": {"ωB97M-V": 6.5, "PBE0-D3(BJ)": 5.8, "r²SCAN-D4": 7.1, "LC-ωPBE-D3(BJ)": 5.8, "ωB97M-V in C-PCM": 5.8}, "log10_of_the_dilute_rate_constant_from_the_separate_reactants_by_ωB97M-V_L_per_mol_s": 6.5}, {"celsius": 80, "barrier_by_ωB97M-V_kJ_per_mol": 46.6, "log10_of_the_rate_per_second_with_1_mol_per_L_of_etchant": {"ωB97M-V": 6.0, "PBE0-D3(BJ)": 5.4, "r²SCAN-D4": 6.5, "LC-ωPBE-D3(BJ)": 5.4, "ωB97M-V in C-PCM": 5.4}}], "no_reactants'_complex": "By ωB97M-V at 25 °C, the lowest that was found lies above both the separate reactants and a saddle or held point that leads on from it, so it's left out, and the path starts from the separate reactants.", "another_path": {"mechanism": "associative: the centre takes a new group, and the bond breaks afterwards", "points": [{"point": "saddle 3", "what": "Between the two ends of its descents, Si2–O14 forms and H21 moves from O14 to F12.", "unstable_mode_per_cm": "40i", "that_mode_mostly_changes": ["Si2–O14"], "free_energy_at_25_C_kJ_per_mol": {"ωB97M-V": 43.4, "PBE0-D3(BJ)": 44.3, "r²SCAN-D4": 40.6, "LC-ωPBE-D3(BJ)": 46.7, "ωB97M-V in C-PCM": 45.6}, "energy_without_thermal_terms_by_ωB97M-V_kJ_per_mol": -22.2, "centre": "Si2", "centre's_charge": 2.0, "centre's_neighbours": [{"atoms": "Si2–O10", "group": "O(Si), which leaves", "length_ang": 1.638, "bond_order": 0.71, "charge": -1.01, "hydrogen_bonds_accepted": 0}, {"atoms": "Si2–F1", "group": "F", "length_ang": 1.572, "bond_order": 0.7, "charge": -0.54, "hydrogen_bonds_accepted": 0, "angle_from_the_leaving_atom": 114}, {"atoms": "Si2–O3", "group": "O(Si)", "length_ang": 1.645, "bond_order": 0.71, "charge": -1.01, "hydrogen_bonds_accepted": 0, "angle_from_the_leaving_atom": 105}, {"atoms": "Si2–O11", "group": "O(Si)", "length_ang": 1.64, "bond_order": 0.7, "charge": -1.0, "hydrogen_bonds_accepted": 1, "angle_from_the_leaving_atom": 107}, {"atoms": "Si2–O14", "group": "OH₂", "length_ang": 3.224, "bond_order": 0.04, "charge": -0.85, "hydrogen_bonds_accepted": 0, "angle_from_the_leaving_atom": 74}]}, {"point": "intermediate 2", "what": "an adduct", "molecules": "Si₄H₄O₇F⁻ + HF + 2 H₂O", "free_energy_at_25_C_kJ_per_mol": {"ωB97M-V": 2.5, "PBE0-D3(BJ)": 2.6, "r²SCAN-D4": -1.8, "LC-ωPBE-D3(BJ)": 3.7, "ωB97M-V in C-PCM": -1.7}, "energy_without_thermal_terms_by_ωB97M-V_kJ_per_mol": -71.8, "centre": "Si2", "centre's_charge": 1.9, "centre's_neighbours": [{"atoms": "Si2–O10", "group": "O(Si), which leaves", "length_ang": 1.714, "bond_order": 0.6, "charge": -1.01, "hydrogen_bonds_accepted": 1}, {"atoms": "Si2–F1", "group": "F", "length_ang": 1.691, "bond_order": 0.51, "charge": -0.65, "hydrogen_bonds_accepted": 0, "angle_from_the_leaving_atom": 91}, {"atoms": "Si2–O3", "group": "O(Si)", "length_ang": 1.857, "bond_order": 0.47, "charge": -1.03, "hydrogen_bonds_accepted": 1, "angle_from_the_leaving_atom": 90}, {"atoms": "Si2–O11", "group": "O(Si)", "length_ang": 1.691, "bond_order": 0.64, "charge": -1.02, "hydrogen_bonds_accepted": 0, "angle_from_the_leaving_atom": 109}, {"atoms": "Si2–O14", "group": "OH", "length_ang": 1.662, "bond_order": 0.76, "charge": -0.9, "hydrogen_bonds_accepted": 0, "angle_from_the_leaving_atom": 126}]}, {"point": "saddle 4", "what": "Between the two ends of its descents, Si2–F12 forms, H19 moves from O13 to O15, H20 moves from O14 to O13 and H24 moves from F12 to O14.", "unstable_mode_per_cm": "192i", "that_mode_mostly_changes": ["O14–H24", "Si2–F12", "F12–H24"], "free_energy_at_25_C_kJ_per_mol": {"ωB97M-V": 24.1, "PBE0-D3(BJ)": 31.2, "r²SCAN-D4": 14.8, "LC-ωPBE-D3(BJ)": 31.0, "ωB97M-V in C-PCM": 27.1}, "energy_without_thermal_terms_by_ωB97M-V_kJ_per_mol": -49.2, "centre": "Si2", "centre's_charge": 1.86, "centre's_neighbours": [{"atoms": "Si2–O10", "group": "O(Si), which leaves", "length_ang": 1.742, "bond_order": 0.57, "charge": -1.03, "hydrogen_bonds_accepted": 0}, {"atoms": "Si2–F1", "group": "F", "length_ang": 1.683, "bond_order": 0.52, "charge": -0.64, "hydrogen_bonds_accepted": 0, "angle_from_the_leaving_atom": 96}, {"atoms": "Si2–O3", "group": "O(Si)", "length_ang": 1.773, "bond_order": 0.54, "charge": -1.03, "hydrogen_bonds_accepted": 0, "angle_from_the_leaving_atom": 97}, {"atoms": "Si2–O11", "group": "O(Si)", "length_ang": 1.766, "bond_order": 0.56, "charge": -1.02, "hydrogen_bonds_accepted": 0, "angle_from_the_leaving_atom": 96}, {"atoms": "Si2–F12", "group": "FH", "length_ang": 2.161, "bond_order": 0.22, "charge": -0.54, "hydrogen_bonds_accepted": 0, "angle_from_the_leaving_atom": 177}, {"atoms": "Si2–O15", "group": "OH", "length_ang": 1.73, "bond_order": 0.61, "charge": -0.88, "hydrogen_bonds_accepted": 1, "angle_from_the_leaving_atom": 98}], "other_changing_bonds": [{"atoms": "F12–H24", "length_ang": 1.109, "bond_order": 0.44}, {"atoms": "O14–H24", "length_ang": 1.247, "bond_order": 0.38}]}, {"point": "intermediate 3", "what": "an adduct", "molecules": "Si₄H₅O₇F₂⁻ + 2 H₂O", "free_energy_at_25_C_kJ_per_mol": {"ωB97M-V": -30.1, "PBE0-D3(BJ)": -20.1, "r²SCAN-D4": -33.8, "LC-ωPBE-D3(BJ)": -22.8, "ωB97M-V in C-PCM": -29.8}, "energy_without_thermal_terms_by_ωB97M-V_kJ_per_mol": -111.9, "centre": "Si2", "centre's_charge": 1.89, "centre's_neighbours": [{"atoms": "Si2–O10", "group": "O(Si), which leaves", "length_ang": 1.813, "bond_order": 0.5, "charge": -1.01, "hydrogen_bonds_accepted": 1}, {"atoms": "Si2–F1", "group": "F", "length_ang": 1.688, "bond_order": 0.52, "charge": -0.64, "hydrogen_bonds_accepted": 0, "angle_from_the_leaving_atom": 88}, {"atoms": "Si2–O3", "group": "O(Si)", "length_ang": 1.756, "bond_order": 0.56, "charge": -1.03, "hydrogen_bonds_accepted": 0, "angle_from_the_leaving_atom": 93}, {"atoms": "Si2–O11", "group": "O(Si)", "length_ang": 1.771, "bond_order": 0.54, "charge": -1.04, "hydrogen_bonds_accepted": 0, "angle_from_the_leaving_atom": 92}, {"atoms": "Si2–F12", "group": "F", "length_ang": 1.695, "bond_order": 0.51, "charge": -0.65, "hydrogen_bonds_accepted": 0, "angle_from_the_leaving_atom": 174}, {"atoms": "Si2–O15", "group": "OH₂", "length_ang": 1.933, "bond_order": 0.38, "charge": -0.69, "hydrogen_bonds_accepted": 0, "angle_from_the_leaving_atom": 88}]}, {"point": "saddle 5", "what": "Between the two ends of its descents, Si2–O15 breaks.", "unstable_mode_per_cm": "63i", "that_mode_mostly_changes": ["Si2–O15"], "free_energy_at_25_C_kJ_per_mol": {"ωB97M-V": -12.1, "PBE0-D3(BJ)": -3.9, "r²SCAN-D4": -13.8, "LC-ωPBE-D3(BJ)": -3.8, "ωB97M-V in C-PCM": -15.2}, "energy_without_thermal_terms_by_ωB97M-V_kJ_per_mol": -84.0, "centre": "Si2", "centre's_charge": 1.94, "centre's_neighbours": [{"atoms": "Si2–O10", "group": "O(Si), which leaves", "length_ang": 1.773, "bond_order": 0.54, "charge": -1.01, "hydrogen_bonds_accepted": 1}, {"atoms": "Si2–F1", "group": "F", "length_ang": 1.658, "bond_order": 0.58, "charge": -0.61, "hydrogen_bonds_accepted": 0, "angle_from_the_leaving_atom": 86}, {"atoms": "Si2–O3", "group": "O(Si)", "length_ang": 1.688, "bond_order": 0.63, "charge": -1.02, "hydrogen_bonds_accepted": 0, "angle_from_the_leaving_atom": 98}, {"atoms": "Si2–O11", "group": "O(Si)", "length_ang": 1.737, "bond_order": 0.58, "charge": -1.02, "hydrogen_bonds_accepted": 0, "angle_from_the_leaving_atom": 90}, {"atoms": "Si2–F12", "group": "F", "length_ang": 1.673, "bond_order": 0.55, "charge": -0.62, "hydrogen_bonds_accepted": 0, "angle_from_the_leaving_atom": 163}, {"atoms": "Si2–O15", "group": "OH₂", "length_ang": 2.928, "bond_order": 0.06, "charge": -0.82, "hydrogen_bonds_accepted": 0, "angle_from_the_leaving_atom": 83}]}, "intermediate 1", "saddle 2", "the products' complex"], "barrier_at_25_C_kJ_per_mol": {"ωB97M-V": 43.4, "PBE0-D3(BJ)": 44.3, "r²SCAN-D4": 40.6, "LC-ωPBE-D3(BJ)": 46.7, "ωB97M-V in C-PCM": 45.6}}, "net_reaction": {"about": "That bond's reaction with the neutral reagent, between separate molecules in the continuum with no explicit water, each at 1 mol/L but for water, which is pure. Against eight measured equilibria, ωB97M-V's net reactions are 28 kJ/mol (109%) too favourable for the four in which HF replaces a borate's OH, and 6 (47%) off on average for the rest. Against the NBS tables (Wagman et al., J. Phys. Chem. Ref. Data 11, Suppl. 2, 1982), ωB97M-V in SMD hydrates a lone HF 14 kJ/mol (43%) too weakly, and a water 4 kJ/mol (16%) too strongly, which by itself makes the side with HF too high.", "smiles": "F + F[Si]12O[SiH]3O[SiH](O[SiH](O3)O1)O2 >> O[SiH]1O[SiH]2O[SiH](O1)O[Si](F)(F)O2", "free_energy_at_25_C_kJ_per_mol": {"ωB97M-V": -80.3, "PBE0-D3(BJ)": -82.3, "r²SCAN-D4": -89.4, "LC-ωPBE-D3(BJ)": -77.5, "CCSD(T)": -84.5, "ωB97M-V in C-PCM": -78.8}, "energy_without_thermal_terms_by_ωB97M-V_kJ_per_mol": -112.2}, "other_saddles_or_held_points": {"about": "These are the structures' own B3LYP-D4 energies, with no thermal terms, above the separate reactants. None is on the paths above.", "list": [{"between": ["the products' complex", "intermediate 3"], "is_a_saddle": true, "energy_kJ_per_mol": -72.1, "changing_bonds_ang": ["Si–O 1.90", "O–H 1.48", "O–H 1.04", "O–H 1.27", "O–H 1.15", "O–H 1.05", "O–H 1.48"]}, {"between": ["intermediate 2", "an adduct"], "is_a_saddle": true, "energy_kJ_per_mol": -56.2, "changing_bonds_ang": ["F–H 1.07", "O–H 1.29"]}, {"between": ["the products' complex", "intermediate 2"], "is_a_saddle": true, "energy_kJ_per_mol": -45.9, "changing_bonds_ang": ["Si–F 2.14", "F–H 1.12", "O–H 1.24"]}, {"between": ["an adduct", "a side reaction's product"], "is_a_saddle": true, "energy_kJ_per_mol": -28.4, "changing_bonds_ang": ["Si–O 2.86"]}, {"between": ["intermediate 2", "a side reaction's product"], "is_a_saddle": true, "energy_kJ_per_mol": -24.9, "changing_bonds_ang": ["Si–O 2.69"]}]}, "starts_in_the_search": 8813, "series": ["SiF with three bridges to a siloxane cage, in which what changes is the cage", "SiR with three bridges to the cage Si₄O₆, in which what changes is the group R on the centre", "SiF–O at a corner of the cage Si₄O₆, whose other corners bear H with each etchant"], "structures_ang": {"the separate cluster": ["F -0.163 0.864 -3.147", "Si -0.085 0.448 -1.631", "O 0.970 1.374 -0.787", "Si 1.143 1.030 0.836", "O -0.401 1.107 1.436", "Si -1.578 0.168 0.741", "O -0.970 -1.375 0.785", "Si 0.524 -1.666 0.128", "O 1.533 -0.581 0.873", "O 0.401 -1.105 -1.438", "O -1.532 0.581 -0.875", "H 2.094 1.893 1.518", "H -2.894 0.312 1.342", "H 0.960 -3.050 0.219"], "saddle 1": ["F 2.597 -0.141 -0.021", "Si 1.195 0.526 0.224", "O 0.294 0.766 -1.124", "Si -1.155 1.560 -0.944", "O -0.757 3.004 -0.237", "Si 0.114 2.973 1.176", "O -0.796 2.038 2.203", "Si -1.197 0.505 1.718", "O -1.942 0.702 0.244", "O 0.255 -0.212 1.346", "O 1.444 2.043 0.829", "F 0.757 -2.151 -0.837", "O -1.838 -2.244 -0.898", "O 1.446 -1.272 -3.176", "O 1.413 -3.114 1.479", "H -1.911 1.687 -2.179", "H 0.434 4.290 1.704", "H -1.988 -0.240 2.684", "H -2.163 -1.391 -0.575", "H -0.843 -2.173 -0.861", "H 1.192 -1.630 -2.281", "H 1.165 -0.346 -3.137", "H 1.115 -2.419 2.084", "H 1.170 -2.760 0.578"], "intermediate 1": ["F -2.827 1.655 0.658", "Si -1.178 1.307 0.608", "O -1.084 1.272 2.295", "Si -0.446 0.002 3.111", "O -1.079 -1.360 2.392", "Si -0.846 -1.591 0.764", "O 0.798 -1.502 0.551", "Si 1.491 -0.081 1.095", "O 1.167 -0.046 2.726", "O 0.604 1.108 0.429", "O -1.479 -0.262 0.032", "F -1.007 2.626 -0.347", "O 1.198 -1.175 -2.648", "O -1.587 -0.771 -2.812", "O 1.518 1.527 -2.162", "H -0.686 0.045 4.548", "H -1.412 -2.844 0.280", "H 2.921 -0.028 0.809", "H 1.403 -0.218 -2.515", "H 1.274 -1.563 -1.761", "H -0.620 -0.952 -2.839", "H -1.734 -0.517 -1.883", "H 2.425 1.863 -2.098", "H 1.188 1.505 -1.234"], "saddle 2": ["F -0.732 -0.472 -3.273", "Si -0.422 -0.280 -1.682", "O -0.456 -1.842 -1.191", "Si -1.486 -2.463 -0.053", "O -2.895 -1.610 -0.268", "Si -2.852 0.041 -0.086", "O -2.188 0.302 1.393", "Si -0.675 -0.373 1.679", "O -0.923 -2.016 1.423", "O 0.296 0.146 0.523", "O -1.760 0.547 -1.224", "F 0.968 0.476 -1.895", "O 3.570 2.047 0.219", "O 2.841 -0.670 0.506", "O 0.846 2.762 0.448", "H -1.660 -3.903 -0.196", "H -4.155 0.671 -0.256", "H -0.292 -0.147 3.075", "H 3.428 1.077 0.293", "H 2.658 2.408 0.268", "H 1.875 -0.417 0.494", "H 2.972 -1.200 -0.294", "H 0.448 3.118 -0.360", "H 0.593 1.796 0.458"], "the products' complex": ["F 0.443 -2.165 2.752", "Si -0.004 -1.337 1.411", "O 1.230 -0.806 0.408", "Si 2.035 0.565 0.063", "O 1.966 1.500 1.428", "Si 0.424 1.645 2.044", "O -0.437 2.309 0.793", "Si -0.152 2.348 -0.836", "O 1.190 1.406 -1.076", "O -1.406 1.801 -1.699", "O -0.091 0.150 2.354", "F 0.006 -2.833 0.549", "O 0.160 -2.519 -2.196", "O -1.976 -0.772 -1.732", "O -1.625 -1.200 0.986", "H 3.402 0.309 -0.380", "H 0.387 2.521 3.214", "H 0.112 3.728 -1.254", "H -1.233 -1.322 -2.072", "H -1.972 -0.974 -0.769", "H 0.990 -2.068 -2.411", "H -1.615 0.816 -1.731", "H -2.042 -0.422 1.386", "H 0.208 -2.678 -1.230"], "saddle 3": ["F -2.059 0.579 -2.199", "Si -1.422 -0.352 -1.104", "O -1.783 -1.925 -1.422", "Si -1.193 -3.078 -0.378", "O 0.443 -2.802 -0.341", "Si 0.984 -1.284 0.038", "O 0.264 -0.927 1.494", "Si -1.388 -1.058 1.625", "O -1.731 -2.597 1.117", "O -1.971 -0.078 0.414", "O 0.216 -0.284 -1.051", "F 1.623 2.767 0.276", "O 2.318 1.653 -1.971", "O -0.859 2.764 -0.498", "O 1.717 1.485 2.529", "H -1.560 -4.439 -0.734", "H 2.430 -1.142 0.044", "H -1.904 -0.731 2.944", "H 2.093 2.089 -1.102", "H 1.625 0.980 -2.065", "H 0.093 2.780 -0.201", "H -0.822 2.960 -1.444", "H 1.209 0.672 2.375", "H 1.679 1.970 1.656"], "intermediate 2": ["F -1.215 2.711 -1.109", "Si -0.237 1.336 -1.003", "O 0.927 -0.098 -0.805", "Si 0.505 -1.662 -0.916", "O -0.284 -1.843 -2.372", "Si -1.486 -0.735 -2.653", "O -2.527 -0.906 -1.365", "Si -1.915 -0.775 0.174", "O -0.686 -1.885 0.233", "O -1.218 0.711 0.257", "O -0.807 0.741 -2.480", "F 2.523 -2.015 2.617", "O 2.134 0.202 1.690", "O 1.073 2.342 -0.826", "O -0.099 1.351 2.772", "H 1.596 -2.621 -0.762", "H -2.148 -0.934 -3.937", "H -2.923 -0.995 1.205", "H 1.792 0.112 0.769", "H 1.392 0.646 2.175", "H 1.913 1.869 -0.747", "H 2.349 -1.099 2.232", "H -0.611 1.237 1.943", "H -0.049 2.309 2.908"], "saddle 4": ["F 0.395 1.823 0.131", "Si 0.142 0.159 0.167", "O -0.255 -1.535 -0.174", "Si -0.893 -2.594 0.868", "O -2.353 -1.966 1.373", "Si -2.247 -0.398 1.933", "O -1.224 -0.503 3.248", "Si 0.310 -1.052 2.894", "O 0.061 -2.564 2.237", "O 0.897 -0.111 1.713", "O -1.477 0.463 0.804", "F -0.880 0.519 -1.703", "O 2.445 1.954 -2.356", "O -0.030 2.222 -3.090", "O 1.558 0.005 -0.816", "H -1.041 -3.952 0.347", "H -3.557 0.125 2.315", "H 1.150 -1.116 4.088", "H 2.189 1.183 -1.764", "H 0.966 2.224 -2.893", "H 3.029 1.584 -3.035", "H -0.370 3.090 -2.817", "H 1.679 -0.901 -1.128", "H -0.493 1.339 -2.342"], "intermediate 3": ["F 0.215 1.831 1.096", "Si -0.121 1.120 -0.398", "O -1.862 1.206 -0.188", "Si -2.942 0.059 -0.543", "O -2.697 -0.382 -2.133", "Si -1.132 -0.820 -2.504", "O -0.826 -2.130 -1.516", "Si -0.938 -1.792 0.110", "O -2.516 -1.302 0.323", "O 0.002 -0.503 0.402", "O -0.172 0.377 -2.005", "F -0.062 2.654 -1.118", "O 1.408 -0.701 2.710", "O 3.336 0.718 1.462", "O 1.798 1.059 -0.627", "H -4.333 0.435 -0.299", "H -0.992 -1.171 -3.917", "H -0.622 -2.961 0.929", "H 0.946 -0.234 3.423", "H 0.835 -0.583 1.908", "H 2.712 0.231 2.062", "H 3.520 1.560 1.908", "H 2.060 0.386 -1.274", "H 2.383 0.941 0.191"], "saddle 5": ["F 0.769 -0.190 2.276", "Si -0.097 -0.988 1.109", "O 0.800 -2.361 0.710", "Si 1.002 -2.884 -0.827", "O -0.521 -3.000 -1.485", "Si -1.461 -1.625 -1.464", "O -0.568 -0.497 -2.300", "Si 0.916 -0.178 -1.621", "O 1.718 -1.638 -1.660", "O 0.644 0.136 -0.046", "O -1.493 -1.126 0.085", "F -1.019 -1.625 2.351", "O -0.646 3.587 0.782", "O 1.844 2.429 0.837", "O -1.932 1.249 1.559", "H 1.753 -4.130 -0.929", "H -2.776 -1.843 -2.057", "H 1.640 0.872 -2.330", "H -0.807 3.857 -0.134", "H -1.518 2.072 1.208", "H 0.286 3.257 0.792", "H 2.188 2.353 1.740", "H -2.200 0.738 0.779", "H 1.478 1.537 0.624"]}, "run_times": ["search by a learned potential (OrbMol-v2) plus a model of solvation (24 atoms): 741 s on 32 vCPUs (AMD EPYC).", "convergence of saddles, with the descents to their ends, by B3LYP-D4 in C-PCM water, in PySCF, 9 runs (24 atoms): 470 to 1,293 s each on 16 vCPUs (AMD EPYC, Intel Xeon).", "relaxation of the lowest candidates by B3LYP-D4 in C-PCM water, in PySCF, 5 runs (24 atoms): 381 to 618 s each on 16 vCPUs (AMD EPYC, Intel Xeon).", "vibrations by B3LYP-D4 in C-PCM water, in PySCF, 10 runs (24 atoms): 460 to 893 s each on 32 vCPUs (AMD EPYC, Intel Xeon).", "def2-TZVPD single points in PySCF, in four functionals in SMD water, and in ωB97M-V also in C-PCM and a vacuum, 12 runs (24 atoms): 521 to 914 s each on 8 vCPUs (AMD EPYC, Intel Xeon).", "search by a learned potential (OrbMol-v2) plus a model of solvation, 3 runs (10 to 16 atoms): 17 to 170 s each on 16 vCPUs (AMD EPYC, Intel Xeon).", "relaxation of the lowest candidates by B3LYP-D4 in C-PCM water, in PySCF, 2 runs (14 to 16 atoms): 42 to 162 s each on 8 vCPUs (AMD EPYC).", "vibrations by B3LYP-D4 in C-PCM water, in PySCF, 2 runs (14 to 16 atoms): 225 to 261 s each on 16 vCPUs (AMD EPYC).", "relaxation of the lowest candidates by B3LYP-D4 in C-PCM water, in PySCF, 2 runs (2 to 10 atoms): 12 to 149 s each on 4 vCPUs (AMD EPYC, Intel Xeon).", "vibrations by B3LYP-D4 in C-PCM water, in PySCF, 2 runs (2 to 10 atoms): 7 to 75 s each on 4 vCPUs (AMD EPYC, Intel Xeon).", "search by a learned potential (OrbMol-v2) plus a model of solvation (2 atoms): 11 s on 4 vCPUs (AMD EPYC).", "def2-TZVPD single points in PySCF, in four functionals in SMD water, and in ωB97M-V also in C-PCM and a vacuum, 4 runs (2 to 16 atoms): 11 to 403 s each on 4 vCPUs (AMD EPYC, Intel Xeon)."]}